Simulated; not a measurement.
{"formula": "HfCr3Ge2", "space_group": "P6_3/mmc", "property": "magnetocrystalline anisotropy and orbital moments", "method": {"name": "r²SCAN with spin–orbit coupling, in the projected form, by second variation, summed by tetrahedra", "program": "dft", "known_error": "On 20 ferromagnetic metals in our tests, given their measured structures and orders, it had the measured easy direction for 16 and the anisotropy constant within a factor of two for 10, but another order can reverse its sign. r²SCAN has no unique form for spins that can tilt. On 60 random magnets with small cells, in the DFT code but with smearing, older PAW data and coarser k-meshes, the spin–orbit part in its multicollinear form, which we trust less, differed from the projected form's by a median of 21%, and had the other sign for 6. In the projected form, second variation came within 10% of self-consistent runs for 56 of the 58 of those that had both."}, "notes": ["The anisotropy field is 2K/M, the magnetic hardness is √(K/μ₀M²), and the bound on the energy product is for a coercivity as large as that field.", "With so heavy an element, second variation can be a third off a self-consistent result.", "The anisotropy is for 0 K, and includes the dipolar energy. We haven't tested the orbital moments against measurements.", "The remaining notes are on the crystal's structure and ground state.", "r²SCAN puts the magnetic metals Cr, Fe and Co too low in energy beside many of their compounds, so one that has been made can seem unstable, most of all where that element is among its competing phases.", "r²SCAN can give a metal moments that are too large, or that the real one lacks, and can choose the wrong order.", "r²SCAN's large moments on Cr made several metals' volumes over 5% too large in our tests."], "structure": {"cell": {"a": 4.103, "c": 12.675}, "sites": [["Hf", "2b", 0, 0, 0.25], ["Cr", "2a", 0, 0, 0], ["Cr", "4f", "1/3", "2/3", 0.0718], ["Ge", "4f", "1/3", "2/3", 0.6314]], "relaxed_in": "r²SCAN", "starting_structure": "a guess, made by putting other elements into a known structure and scaling its cell"}, "values": {"anisotropy_constant_MJ_per_m3": 0.6, "anisotropy_energy_meV_per_magnetic_atom": 0.12, "easy_axis": "c", "direction_is_clear_of_the_k_point_error": true, "anisotropy_field_T": 6.0, "magnetic_hardness_parameter": 3.45, "bound_on_the_energy_product_kJ_per_m3": 13, "spin_magnetisation_T": 0.25, "orbital_moments_μB": {"spins along c": {"Hf": -0.024, "Cr1": -0.014, "Cr2": 0.003, "Ge": -0.002}, "spins along a": {"Hf": -0.021, "Cr1": -0.007, "Cr2": 0.001, "Ge": -0.001}}}, "ground_state": {"method": "r²SCAN", "program": "dft", "energy_above_hull_meV_per_atom": 102, "magnetic_order": "ferrimagnetic"}, "notes_on_the_results": {"notes": ["In the calculated order, spins are opposed in all of the Cr1–Cr2 pairs at 2.54 Å and in none of the Cr2–Cr2 pairs at 2.99 Å. An element's sites are numbered as they come in the structure. The real crystal's pattern can be another.", "Spin–orbit coupling is added to the collinear state by second variation. In r²SCAN the spin moments within atomic spheres are Hf −0.13, Cr1 −2.69, Cr2 2.41, Ge −0.06 μB.", "The easy axis is c. Spins at right angles to it, along a, cost 0.116 meV per magnetic atom more, so K = 0.60 MJ/m³, to within about 0.05 from the k-points and how they are summed.", "In meV per magnetic atom, the energy along a less that along c is made of +0.088 from spin–orbit coupling in second variation with smearing, −0.003 from removing the smearing and +0.030 from the dipolar fields between the atoms (without a sample's shape). Half the change in each element's spin–orbit energy is Hf +0.018, Cr +0.014, Ge +0.059. That splits what two elements cause together equally between them, and would add up to the first part if second order were exact.", "Orbital moments are means over a site's atoms, projected on orthogonalised (Löwdin) atomic orbitals, in second variation, and positive where parallel to the atom's spin.", "The dipolar part is summed over the spin density of the run without spin–orbit coupling. It leaves out each atom's field on itself, taking an atom to be all the points that lie nearest to it. With touching spheres as the atoms, it would be +0.032 meV per magnetic atom, in place of +0.030.", "In its projected form, r²SCAN sees the spin density only along the direction that is being tested, so a tilt of the spins away from that direction has no exchange field.", "The finest k-mesh has 1,944 points. The directions' energies are summed on it by tetrahedra, which have no smearing but converge more slowly with the k-mesh. The density, the spin and orbital moments and the elements' shares have a Gaussian smearing of 0.1 eV. The PAW data and the cutoff, of 528 eV, are the defaults of the DFT code."]}, "run_times": {"this_property": ["r²SCAN single point (12 atoms, 243 k-points, spin-polarised): 27 s on 4 vCPUs (Intel Xeon).", "NumPy and SciPy, dipolar sum over the spin density: 8 s on 4 vCPUs (Intel Xeon).", "r²SCAN single point with force-theorem magnetic anisotropy, continued from the converged state (12 atoms, 243 k-points, 1,944-point k-mesh for the non-self-consistent bands, spin-polarised): 12 min on 4 vCPUs (Intel Xeon).", "Together these used 48 vCPU-minutes."]}}